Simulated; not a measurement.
{"formula": "PtBe5", "space_group": "F-43m", "property": "Raman spectrum", "method": {"name": "harmonic modes at Γ, from force constants, Born charges and Raman tensors by perturbation theory in r²SCAN, with Placzek's formula for a powder's areas at 532 nm and 300 K, off resonance", "program": "The DFT code, with our own scripts for the modes, their symmetries and their areas", "known_error": "In our tests on 40 insulators, half of 110 measured Raman lines were met within 1.4%, and nine in ten within 7%."}, "notes": ["Strongest means of largest area. Widths aren't calculated, and a narrow line may stand taller.", "Polar modes are given at their transverse frequencies, with only the Raman area that is scattered within about 15 cm⁻¹ of those. Their longitudinal and oblique waves scatter at other frequencies, and are left out of the lines, the total and the shares.", "Stability away from Γ wasn't calculated.", "The values leave out spin–orbit coupling.", "The remaining notes are on the crystal's structure and ground state.", "In an intermetallic compound, boride, carbide or silicide of a transition metal, the gap in r²SCAN can be too wide as well as too narrow."], "caution": "Some of these results are doubtful; see the notes after them.", "structure": {"cell": {"a": 5.961}, "sites": [["Pt", "4a", 0, 0, 0], ["Be", "4c", 0.25, 0.25, 0.25], ["Be", "16e", 0.6245, 0.6245, 0.6245]], "relaxed_in": "r²SCAN", "starting_structure": "a calculated one from the Materials Project"}, "values": {"lines_allowed_by_symmetry": 5, "strongest_line_cm-1": null, "strongest_line_percent_of_area": null, "strongest_line_efficiency_1e-9_per_cm_per_sr": null, "total_efficiency_1e-9_per_cm_per_sr": null, "lines": [{"frequency_cm-1": 282, "symmetry": "T2", "area_percent_of_strongest": null, "kinetic_energy_and_motion": "Be 83%, Pt 17%"}, {"frequency_cm-1": 397, "symmetry": "T2", "area_percent_of_strongest": null, "kinetic_energy_and_motion": "Be 98%"}, {"frequency_cm-1": 593, "symmetry": "E", "area_percent_of_strongest": null, "kinetic_energy_and_motion": "Be 100%"}, {"frequency_cm-1": 753, "symmetry": "T2", "area_percent_of_strongest": null, "kinetic_energy_and_motion": "Be 100%"}, {"frequency_cm-1": 888, "symmetry": "A1", "area_percent_of_strongest": null, "kinetic_energy_and_motion": "Be 100%"}], "optical_modes_by_where_symmetry_allows_them": {"Raman": "A1 + E", "Raman and infrared": "3T2", "neither Raman nor infrared": "T1"}, "mean_electronic_permittivity": 20.29}, "ground_state": {"method": "r²SCAN", "program": "dft", "energy_above_hull_meV_per_atom": 0, "magnetic_order": "none"}, "notes_on_the_results": {"notes": ["In r²SCAN the crystal has almost no gap, so any laser would be in resonance. So the lines' areas are unsettled, and nothing that rests on them counts as a value.", "By the unsettled areas, the line of largest area, at 888 cm⁻¹ and of symmetry A1, has an efficiency of 27028 × 10⁻⁹ per cm and steradian, and 67% of the area of all the transverse lines. Together, they have 40474 × 10⁻⁹ per cm and steradian.", "In the vibration at 888 cm⁻¹, with the largest move of an atom taken as 0.1 Å, the first-order changes of length include −0.16 to +0.16 Å for Be–Be (2.10 to 2.47 Å long, and changing most at 2.10) and −0.02 to 0.00 Å for Pt–Be (2.47 to 2.58 Å long, and changing most at 2.47).", "For the three strongest lines by the unsettled areas, the sites with at least 15% of the kinetic energy are: Be2 (100%) in the A1 line at 888 cm⁻¹; Be2 (100%) in the E line at 593 cm⁻¹; Be1 (43%), Be2 (40%) and Pt (17%) in the T2 line at 282 cm⁻¹. An element's sites are numbered in the structure's order.", "With a least direct gap of only 0.79 eV in r²SCAN, the Raman strengths are rough, and in our test a gap of 1.2 eV gave ZnO the wrong strongest line. They grow fast as a gap narrows, so any error in the gap shows in them, and a laser of 2.33 eV that is near the real gap, or above it, gives other strengths, by resonance."]}, "run_times": {"this_property": ["r²SCAN DFPT Γ-point phonons, permittivity and Born charges with their ground state (6 atoms, 9×9×9 k-mesh, 11×11×11 k-mesh for the density and further k-points of its own for the field's response): 13 s on 16 vCPUs (AMD EPYC).", "r²SCAN DFPT Raman tensors and χ⁽²⁾ with their ground state (6 atoms, 6×6×6 k-mesh, 10×10×10 k-mesh for the density and further k-points of its own for the field's response): 43 s on 16 vCPUs (Intel Xeon).", "Together these used 15 vCPU-minutes."]}}